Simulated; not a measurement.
{"formula": "CaNb2F11", "space_group": "Ibam", "property": "magnetic moments under pressure", "method": {"name": "r²SCAN, from cells of slightly less and more volume with the shape and atoms relaxed, at 0 K", "program": "dft", "known_error": "In our tests of r²SCAN on three strongly magnetic metals, the net moment's fall with pressure was within 12% of the measured one in two of them, but three times too small in YFe₂, and in 29 crystals whose d ln m/d ln V was 1 or more, another meta-GGA found no magnetic order in half, and typically differed by a factor of two in the rest."}, "notes": ["The remaining notes are on the crystal's structure and ground state.", "Without a U, r²SCAN can turn an insulating oxide or halide with moments into a metal.", "r²SCAN can give a metal moments that are too large, or that the real one lacks, and can choose the wrong order."], "caution": "Some of these results are doubtful; see the notes after them.", "structure": {"cell": {"a": 7.649, "b": 9.839, "c": 10.565}, "sites": [["Ca", "4a", 0, 0, 0.25], ["Nb", "8j", 0.1352, 0.3191, 0], ["F", "4d", 0.5, 0, 0], ["F", "8j", 0.1323, 0.7163, 0], ["F", "16k", 0.0985, 0.1869, 0.134], ["F", "16k", 0.2402, 0.0756, 0.373]], "relaxed_in": "r²SCAN", "starting_structure": "a calculated one from the Alexandria database"}, "values": {"log_moment_slope_with_log_volume": 0.04, "hydrostatic_bulk_modulus_GPa": 64.6}, "ground_state": {"method": "r²SCAN", "program": "dft", "energy_above_hull_meV_per_atom": 15, "magnetic_order": "ferromagnetic", "kind_of_order_is_decided_in_this_method": false}, "notes_on_the_results": {"notes": ["With 2% less and more volume (steps of 0.02 in ln V), and the shape and atoms relaxed, in the same magnetic order, the pressure changes by +1.36 and −1.22 GPa, which is a bulk modulus of 64.6 GPa. Each 1% of volume changes a by 0.17%, b by 0.15% and c by 0.68%.", "The integral of the spin density's size, which is 0.08 μB per atom, changes by −0.08% when squeezed and by +0.07% when stretched, so d ln m/d ln V is 0.04. The net moment doesn't change.", "Its elastic constants didn't settle whether the structure is mechanically stable, and these results are for it with its symmetry kept.", "The remaining notes are on the crystal's structure and ground state.", "The magnetic order is undecided, since the lowest states are too close to rank with confidence."]}, "run_times": {"this_property": ["r²SCAN relaxation in a fixed cell, 6 runs (28 atoms, 256 k-points, spin-polarised): from 41 s (2 steps) to 93 s (5 steps) on 16 vCPUs, summing to 6.4 min."]}}